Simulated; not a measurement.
{"formula": "Eu2BiS4", "space_group": "Pnma", "property": "band gap", "method": {"name": "HSE06, without phonons or spin–orbit coupling", "program": "dft", "known_error": "In our tests HSE06 and r²SCAN disagreed on which magnets are half-metals, as on Co₂MnSi and Co₂FeSi, and we have no test of one spin's gap against measurement."}, "notes": ["HSE06 exaggerates a metal's splitting of the spins, and can make a half-metal of one that really has no such gap, or no moments.", "The calculation keeps the crystal's symmetry, so it could miss a gap that needs orbitals or charges to order, or atoms to pair.", "The remaining notes are on the crystal's structure and ground state.", "r²SCAN can make the volume of a compound of divalent Eu 5% too small.", "r²SCAN can choose the wrong magnetic order in a metal."], "caution": "The crystal's structure or ground state is in some doubt; see the notes after the results.", "structure": {"cell": {"a": 11.64, "b": 4.043, "c": 14.549}, "sites": [["Eu", "4c", 0.1105, 0.25, 0.0983], ["Eu", "4c", 0.2704, 0.25, 0.3474], ["Bi", "4c", 0.0628, 0.25, 0.6073], ["S", "4c", 0.0197, 0.25, 0.2911], ["S", "4c", 0.06, 0.25, 0.9064], ["S", "4c", 0.2588, 0.25, 0.6997], ["S", "4c", 0.3268, 0.25, 0.9829]], "relaxed_in": "r²SCAN", "starting_structure": "a calculated one from the Materials Project"}, "values": {"band_gap_eV": 0.0, "gap_of_one_spin_eV": 2.44}, "ground_state": {"method": "r²SCAN", "program": "dft", "energy_above_hull_meV_per_atom": 0, "band_gap_eV": 0.0, "band_gap_with_spin_orbit_eV": 0.0, "magnetic_order": "ferromagnetic"}, "notes_on_the_results": {"notes": ["The bands touch, cross or nearly do, so any gap is under 0.05 eV.", "The band edges aren't followed once the gap has closed, so how far the bands overlap or have crossed is unknown.", "It is a half-metal in HSE06: the minority spin has a gap of 2.44 eV, with the Fermi level about 0.4 eV above the gap's lower edge.", "In r²SCAN it is a half-metal too.", "The remaining notes are on the crystal's structure and ground state.", "The ground state's Fermi level lies about 0.2 eV below a gap of about 1.2 eV, with 4 holes between them for every 28 atoms. r²SCAN puts europium's filled 4f states too high, which often closes a gap, and then makes its magnetic order unreliable. In that functional the crystal's electrons nearly fill whole bands, so the real one may well be a semiconductor."]}, "run_times": {"this_property": ["HSE06 single point with band energies, 2 runs (28 atoms, 12 k-points, bands at 13 k-points, spin-polarised): 2.4 to 3.2 min each on 32 vCPUs (AMD EPYC).", "PBEsol+U single point (28 atoms, 4 k-points, spin-polarised): 57 s on 4 vCPUs (AMD EPYC).", "PBEsol+U search for the lowest filling of the orbitals (28 atoms, 4 k-points, spin-polarised, light settings): 6.9 min on 4 vCPUs (AMD EPYC).", "PBEsol+U single point (28 atoms, 4 k-points, spin-polarised): 11 s on 4 vCPUs (AMD EPYC).", "Together these used 3.5 vCPU-hours."]}}